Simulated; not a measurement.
{"formula": "DyCo(CN)6", "space_group": "P6_3/mmc", "property": "band gap under pressure", "method": {"name": "r²SCAN, from cells of slightly less and more volume with the shape and atoms relaxed, at 0 K", "program": "our DFT code", "known_error": "In our tests of r²SCAN on nine mostly stiff crystals without moments, the gap's dE/d ln V was on average 1.0 eV from the measured one and its dE/dP 7 meV per GPa, though a soft crystal's error per GPa can be many times that; none of those tests used our PAW files with 4f in the core."}, "notes": ["With 4f held in the core, the band edges are those of the other electrons, and the real crystal may have a 4f level between them.", "The remaining notes are on the crystal's structure and ground state.", "Dy is calculated as trivalent, with its 4f electrons held in the core, so their moment and levels are left out. Its PAW file is pslibrary's, regenerated with an added f projector that was set by agreement with VASP.", "The gap in r²SCAN is usually too narrow, but the 4f levels that are left out, above all Pr's and Tb's, can really lie inside a wide gap, and make the real one narrower still.", "r²SCAN puts the magnetic metals Cr, Fe and Co too low in energy beside many of their compounds, so this crystal's energy above the hull may be too high."], "caution": "Some of these results are doubtful; see the notes after them.", "values": {"gap_slope_with_pressure_meV_per_GPa": 20.3, "gap_slope_with_log_volume_eV": -1.15, "least_direct_gap_slope_with_log_volume_eV": null, "hydrostatic_bulk_modulus_GPa": 56.5}, "structure": {"cell": {"a": 7.413, "c": 12.983}, "sites": [["Dy", "2c", "1/3", "2/3", 0.25], ["Co", "2a", 0, 0, 0], ["C", "12k", 0.1183, 0.2366, 0.0834], ["N", "12k", 0.191, 0.382, 0.1362]], "relaxed_in": "r²SCAN", "starting_structure": "a measured one from the Crystallography Open Database"}, "ground_state": {"method": "r²SCAN", "program": "our DFT code", "energy_above_hull_meV_per_atom": 237, "band_gap_eV": 4.74, "magnetic_order_without_4f_moments": "none"}, "notes_on_the_results": {"notes": ["With 2% less and more volume (steps of 0.02 in ln V), and the shape and atoms relaxed, the pressure changes by +1.17 and −1.09 GPa, which is a bulk modulus of 56.5 GPa. Each 1% of volume changes a by 0.50% and c by −0.01%.", "The r²SCAN gap changes by +21 meV when squeezed and by −25 meV when stretched, so dE/d ln V is −1.15 eV and dE/dP is 20.3 meV per GPa.", "The least direct gap changes by +36 meV when squeezed and by −106 meV when stretched. Those make no single slope. The squeezed side alone gives a dE/d ln V of −1.80 eV and the stretched side −5.28, and neither counts as a result."]}, "run_times": {"this_property": ["Our DFT code, r²SCAN relaxation in a fixed cell, 7 runs (28 atoms, 75 k-points): from 10 s (1 step) to 24 s (4 steps) on 16 vCPUs (AMD EPYC), summing to 1.8 min.", "Our DFT code, r²SCAN single point with band energies, 3 runs (28 atoms, 18 k-points, bands at 25 k-points): 9 to 14 s each on 16 vCPUs (AMD EPYC), summing to 36 s.", "Together these used 39 vCPU-minutes."]}}